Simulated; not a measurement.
{"property": "hyperfine couplings of a paramagnetic defect, as ESR and ENDOR would see them", "host": "hafnon, HfSiO₄", "formula": "HfSiO4", "defect": "Al on a site of Si next to La on a site of Hf", "symbol": "Al_Si–La_Hf", "charge": -1, "spin_S": "1/2", "method": "Every coupling is calculated by DFT, and not measured, in the plane-wave PAW program VASP 6.6.1 (a patched build), with the tensors as in Szász, Hornos, Marsman and Gali (Phys. Rev. B 88, 075202). Each is under its method's name: the screened hybrid HSE06; DD-PBE0, an unscreened hybrid with a share of 1/ε∞ = 0.269 of exact exchange (with ε∞ from r²SCAN in our DFT code); the meta-GGA r²SCAN; or the GGA PBEsol. With less exact exchange a trapped carrier tends to spread further. The cell has 180 sites, on r²SCAN's lattice from our DFT code, with the Γ point alone, a cutoff of 400 eV and the PAW files Al_GW, Hf_sv, La_GW, O and Si_GW. The starting structure and the spin came from an earlier search over sites, shapes and spins, in r²SCAN and HSE06 in our DFT code. HSE06 relaxed it at that spin, aiming at forces under 0.05 eV/Å. Each method was then made self-consistent at that one structure and spin, from HSE06's orbitals. The contact term includes VASP's perturbative term for the core's polarisation at O, which VASP finds with a GGA's potential in every method. It leaves out the frozen core's polarisation at Al, Hf, La and Si. No quadrupole coupling is given for La and Hf, as the field gradient there depends too much on the PAW file or on spin–orbit coupling. The calculation is scalar-relativistic, with no spin–orbit coupling, and so has no g shift and no orbital term. It has no vibrations either. Nuclear spins, moments and abundances are from EasySpin's table, after Stone (IAEA INDC(NDS)-0658 and 0650).", "lab_check": "For nuclei other than transition-metal guests' own, the method passed its check against 73 measured couplings of 45 centres: HSE06's median error in a coupling's size was 7%, with 65 within 30%. DD-PBE0's was 7%, r²SCAN's 10% and PBEsol's 19%. HSE06's median error in 16 measured quadrupole couplings' sizes was 8%, and 58 of 71 centres had the point group of their source's model. Signs weren't checked, and many of the measured values were read from abstracts or from others' tables. Another 8 measured centres have no finished calculation.", "known_error": "In tests in HSE06 on a few centres, the largest coupling of the atom with the most spin changed by up to 7% in a cell twice as large (5 centres, in SiC, AlN, Si₃N₄ and HfO₂), by up to 3% with a higher cutoff and finer grids (9 centres), and by under 1% when relaxed further (10). In the first two of those tests, weaker couplings changed by up to 11% and 6%. All of those were at the Γ point. For five more centres in smaller cells of InGaZnO₄, In₂O₃ and ZnO, three of them at a mean-value point, the higher cutoff and finer grids changed none by over 4%. In narrower gaps the spin reaches further, and the errors are larger: for Se⁺ in Si, in PBEsol, 512 sites on a mesh changed the nearest Si's coupling by about 20%, and a weaker one by over a factor of two. Each PAW file was tested on a few small radicals or free ions, against all-electron X2C in PySCF in the same functional, with the coupling's operator by our own code. Each isotope below has VASP's error in a for the worst test with s-like spin, and for the worst with pure p or d spin, whose a comes from polarisation alone, where there was such a test. Those errors are percentages of the all-electron HSE06 value, and a positive one lies on the side away from zero. With p or d spin, much of r²SCAN's and PBEsol's difference from HSE06 in a is this error in the core's treatment, so b and the atoms' spins compare the functionals more fairly. The field gradients weren't tested in that way. Quadrupole couplings of B, Zn, Ga, Ge and In may be somewhat off. Searching 61 defects again, with three times the random moves, found a lower state at 7 of their 183 stable charges (4%).", "definitions": "Couplings are for H = S·A·I, with the state's whole spin S, and include the sign of the isotope's magnetic moment. The isotropic part a is the contact term. The axial part b is half of the dipolar principal value of largest size, so an axial tensor has a + 2b along its axis and a − b across it. At g = 2, 28.0 MHz splits a line by 1 mT. Vzz is the electric field gradient's principal value of largest size, and η is |Vxx − Vyy|/|Vzz|. In the methods other than HSE06, b and Vzz are from the principal values whose axes lie nearest to HSE06's. An atom's spin is the net spin, in electrons, of all the space that is nearer to it than to any other atom, so a vacancy's is shared among its neighbours. The parts by angular momentum are those within its PAW sphere, which misses much of a diffuse orbital and can take in some of a neighbour's. Places are in Å from the defect's middle. They and the axes are in the Cartesian frame of the primitive cell below. A small v is a vacancy.", "notes": ["The quadrupole coupling of Al may be somewhat too small, through its PAW file."], "structure_in_HSE06": {"in_words": "One La lies on an 8-fold site of Hf, with 8 O at 2.30 to 2.48 Å. One Al lies on a 4-fold site of Si, with 4 O at 1.69 to 1.75 Å. Those two atoms are 3.64 Å apart.", "atoms_as_element_x_y_z_spin": ["La -1.64 0.01 -0.79 0.01", "Al 1.64 -0.01 0.79 -0.01", "O 0.70 0.07 -0.61 0.11", "O 1.51 -1.26 1.94 0.01", "O 1.57 1.27 1.92 0.00", "O 3.10 -0.24 -0.13 0.71", "O -1.73 2.28 -1.16 0.00", "O -1.71 -2.27 -1.16 0.00", "O -3.95 0.00 -0.41 0.00", "O -1.68 1.30 1.30 0.00", "O -1.68 -1.28 1.30 0.00", "O -0.44 0.00 -2.94 0.00", "O -3.01 0.01 -2.86 0.00", "Hf 1.57 0.02 3.71 0.00"]}, "spin_on_all_atoms_by_element": {"HSE06": {"Al": -0.01, "Hf": -0.02, "La": 0.01, "O": 1.02, "Si": 0.0}, "DD-PBE0": {"Al": -0.01, "Hf": -0.02, "La": 0.01, "O": 1.02, "Si": 0.0}, "r²SCAN": {"Al": -0.01, "Hf": -0.02, "La": 0.01, "O": 1.02, "Si": 0.0}, "PBEsol": {"Al": -0.01, "Hf": -0.01, "La": 0.01, "O": 1.01, "Si": 0.0}}, "isotopes": {"¹³⁹La": {"I": "7/2", "γ/2π_MHz/T": 6.061, "Q_barn": 0.2, "natural_abundance_percent": 99.91, "tests_on_radicals": {"with pure d spin": "none", "with s-like spin": {"all_electron_a_in_HSE06_MHz": 2920, "VASP's_error_percent": {"HSE06": -8, "r²SCAN": -11, "PBEsol": -17}}, "VASP's_error_in_b_in_HSE06_percent": -2}}, "²⁷Al": {"I": "5/2", "γ/2π_MHz/T": 11.103, "Q_barn": 0.1466, "natural_abundance_percent": 100.0, "tests_on_radicals": {"with s-like spin": {"all_electron_a_in_HSE06_MHz": 640, "VASP's_error_percent": {"HSE06": -1, "r²SCAN": -5, "PBEsol": 0}}, "with pure p spin": {"all_electron_a_in_HSE06_MHz": -118, "VASP's_error_percent": {"HSE06": 4, "r²SCAN": 11, "PBEsol": -4}}, "VASP's_error_in_b_in_HSE06_percent": 0}}, "¹⁷O": {"I": "5/2", "γ/2π_MHz/T": -5.774, "Q_barn": -0.0256, "natural_abundance_percent": 0.038, "tests_on_radicals": {"with s-like spin": {"all_electron_a_in_HSE06_MHz": -275, "VASP's_error_percent": {"HSE06": 3, "r²SCAN": 15, "PBEsol": 6}}, "with pure p spin": {"all_electron_a_in_HSE06_MHz": -58.8, "VASP's_error_percent": {"HSE06": 5, "r²SCAN": 69, "PBEsol": 19}}, "VASP's_error_in_b_in_HSE06_percent": 2}}, "¹⁷⁷Hf": {"I": "7/2", "γ/2π_MHz/T": 1.728, "Q_barn": 3.37, "natural_abundance_percent": 18.6, "tests_on_radicals": {"with pure d spin": "none", "with s-like spin": {"all_electron_a_in_HSE06_MHz": 511, "VASP's_error_percent": {"HSE06": 10, "r²SCAN": 10, "PBEsol": 12}}, "VASP's_error_in_b_in_HSE06_percent": -7}}, "²⁹Si": {"I": "1/2", "γ/2π_MHz/T": -8.465, "natural_abundance_percent": 4.6832, "tests_on_radicals": {"with s-like spin": {"all_electron_a_in_HSE06_MHz": -416, "VASP's_error_percent": {"HSE06": 1, "r²SCAN": -5, "PBEsol": 2}}, "with pure p spin": {"all_electron_a_in_HSE06_MHz": -145, "VASP's_error_percent": {"HSE06": 3, "r²SCAN": -15, "PBEsol": 8}}, "VASP's_error_in_b_in_HSE06_percent": -1}}}, "about_the_shells": "No symmetry was imposed on the runs. The approximate point group has those of the crystal's operations that keep the nearby atoms within 0.07 Å (0.2 Å in a flexible network, if its bonds match), and the main spins and their couplings within 15%, in HSE06 or on a mesh if one was run. Spins and tensors are averaged over it, since the supercell and its k-point often have less symmetry than the defect. Where they split like nuclei by more than that, the group found is too low. A shell is the nuclei of one element that lie about as far from the defect's middle and whose principal values match within about 5% of the largest, by symmetry or by chance. Its values are their mean, and its place, neighbours and axis are those of one of them. Only the defect's own atoms, those with the most spin and the most strongly coupled are given, and none that lies nearly as close to the defect's image in the next cell. The values are for one frozen structure, whose spin can be gathered on fewer atoms than ESR finds. A real centre that hops or tunnels between like distortions shows their average, and one on another of the host's sites may differ.", "approximate_point_group": "C1", "shells": [{"nucleus": "¹³⁹La", "count": 1, "role": "the defect's own", "place_Å": "-1.64 0.01 -0.79", "from_the_nearest_atom_with_the_most_spin_Å": 4.8, "neighbours": "8 O at 2.30 to 2.48 Å", "spin_on_each_atom": {"HSE06": 0.006, "DD-PBE0": 0.006, "r²SCAN": 0.009, "PBEsol": 0.013}, "spin_in_its_sphere_in_HSE06": {"s": 0.001, "p": 0.005, "d": 0.001, "f": 0.001}, "isotropic_a_MHz": {"HSE06": 28.1, "DD-PBE0": 27.6, "r²SCAN": 40.6, "PBEsol": 26.6}, "axial_b_MHz": {"HSE06": 11.8, "DD-PBE0": 11.0, "r²SCAN": 17.7, "PBEsol": 23.9}, "principal_values_in_HSE06_MHz": [51.8, 16.3, 16.3], "axis_of_b_in_HSE06": "1.00 0.03 0.09"}, {"nucleus": "²⁷Al", "count": 1, "role": "the defect's own", "place_Å": "1.64 -0.01 0.79", "from_the_nearest_atom_with_the_most_spin_Å": 1.75, "neighbours": "4 O at 1.69 to 1.75 Å", "spin_on_each_atom": {"HSE06": -0.008, "DD-PBE0": -0.008, "r²SCAN": -0.009, "PBEsol": -0.006}, "spin_in_its_sphere_in_HSE06": {"s": -0.003, "p": -0.006}, "isotropic_a_MHz": {"HSE06": -26.3, "DD-PBE0": -26.7, "r²SCAN": -25.3, "PBEsol": -21.2}, "axial_b_MHz": {"HSE06": 1.18, "DD-PBE0": 1.2, "r²SCAN": 0.85, "PBEsol": 0.76}, "principal_values_in_HSE06_MHz": [-28.0, -27.1, -24.0], "axis_of_b_in_HSE06": "0.85 -0.17 -0.49", "quadrupole_coupling_eQVzz/h_MHz": {"HSE06": -11.8, "DD-PBE0": -11.9, "r²SCAN": -10.9, "PBEsol": -10.8}, "η_in_HSE06": 0.83}, {"nucleus": "¹⁷O", "count": 1, "role": "the one with the most spin in HSE06", "place_Å": "3.10 -0.24 -0.13", "neighbours": "1 Al at 1.75 Å and 2 Hf at 2.05 to 2.80 Å", "spin_on_each_atom": {"HSE06": 0.714, "DD-PBE0": 0.728, "r²SCAN": 0.636, "PBEsol": 0.538}, "spin_in_its_sphere_in_HSE06": {"s": 0.01, "p": 0.593}, "isotropic_a_MHz": {"HSE06": -41.9, "DD-PBE0": -42.9, "r²SCAN": -78.6, "PBEsol": -22.2}, "core's_part_of_a_in_HSE06_MHz": 94.3, "axial_b_MHz": {"HSE06": -112, "DD-PBE0": -114, "r²SCAN": -101, "PBEsol": -83.1}, "principal_values_in_HSE06_MHz": [-265, 70.3, 69.1], "axis_of_b_in_HSE06": "0.56 -0.39 0.73", "quadrupole_coupling_eQVzz/h_MHz": {"HSE06": -13.2, "DD-PBE0": -13.5, "r²SCAN": -11.6, "PBEsol": -9.46}, "η_in_HSE06": 0.34}, {"nucleus": "¹⁷O", "count": 1, "place_Å": "4.88 -1.19 1.11", "from_the_nearest_atom_with_the_most_spin_Å": 2.37, "neighbours": "1 Si at 1.64 Å and 2 Hf at 2.14 to 2.28 Å", "spin_on_each_atom": {"HSE06": 0.151, "DD-PBE0": 0.147, "r²SCAN": 0.167, "PBEsol": 0.18}, "spin_in_its_sphere_in_HSE06": {"s": 0.005, "p": 0.134}, "isotropic_a_MHz": {"HSE06": -33.2, "DD-PBE0": -33.6, "r²SCAN": -38.5, "PBEsol": -23.3}, "core's_part_of_a_in_HSE06_MHz": 22.0, "axial_b_MHz": {"HSE06": -26.4, "DD-PBE0": -25.8, "r²SCAN": -28.4, "PBEsol": -29.0}, "principal_values_in_HSE06_MHz": [-86.0, -7.14, -6.32], "axis_of_b_in_HSE06": "0.84 -0.31 0.44", "quadrupole_coupling_eQVzz/h_MHz": {"HSE06": 2.45, "DD-PBE0": 2.42, "r²SCAN": 2.35, "PBEsol": 2.36}, "η_in_HSE06": 0.56}, {"nucleus": "¹⁷O", "count": 1, "place_Å": "0.70 0.07 -0.61", "from_the_nearest_atom_with_the_most_spin_Å": 2.47, "neighbours": "1 Al at 1.69 Å, 1 Hf at 2.02 Å and 1 La at 2.35 Å", "spin_on_each_atom": {"HSE06": 0.108, "DD-PBE0": 0.104, "r²SCAN": 0.133, "PBEsol": 0.147}, "spin_in_its_sphere_in_HSE06": {"s": 0.002, "p": 0.1}, "isotropic_a_MHz": {"HSE06": -7.96, "DD-PBE0": -8.0, "r²SCAN": -14.4, "PBEsol": -4.41}, "core's_part_of_a_in_HSE06_MHz": 16.4, "axial_b_MHz": {"HSE06": -19.5, "DD-PBE0": -18.8, "r²SCAN": -23.1, "PBEsol": -24.1}, "principal_values_in_HSE06_MHz": [-46.9, 11.7, 11.4], "axis_of_b_in_HSE06": "1.00 0.02 0.00", "quadrupole_coupling_eQVzz/h_MHz": {"HSE06": 2.74, "DD-PBE0": 2.68, "r²SCAN": 2.75, "PBEsol": 2.84}, "η_in_HSE06": 0.31}, {"nucleus": "¹⁷O", "count": 1, "place_Å": "3.66 0.01 -2.65", "from_the_nearest_atom_with_the_most_spin_Å": 2.59, "neighbours": "1 Si at 1.64 Å and 2 Hf at 2.13 to 2.27 Å", "spin_on_each_atom": {"HSE06": 0.021, "DD-PBE0": 0.02, "r²SCAN": 0.023, "PBEsol": 0.026}, "spin_in_its_sphere_in_HSE06": {"s": 0.002, "p": 0.019}, "isotropic_a_MHz": {"HSE06": -12.6, "DD-PBE0": -12.7, "r²SCAN": -12.9, "PBEsol": -10.3}, "core's_part_of_a_in_HSE06_MHz": 2.85, "axial_b_MHz": {"HSE06": -3.9, "DD-PBE0": -3.84, "r²SCAN": -4.25, "PBEsol": -4.37}, "principal_values_in_HSE06_MHz": [-20.4, -8.71, -8.62], "axis_of_b_in_HSE06": "-0.01 0.01 1.00", "quadrupole_coupling_eQVzz/h_MHz": {"HSE06": 3.3, "DD-PBE0": 3.29, "r²SCAN": 3.08, "PBEsol": 3.04}, "η_in_HSE06": 0.84}, {"nucleus": "¹⁷⁷Hf", "count": 1, "place_Å": "5.02 0.01 -0.83", "from_the_nearest_atom_with_the_most_spin_Å": 2.05, "neighbours": "8 O at 2.05 to 2.30 Å", "spin_on_each_atom": {"HSE06": -0.013, "DD-PBE0": -0.013, "r²SCAN": -0.012, "PBEsol": -0.009}, "spin_in_its_sphere_in_HSE06": {"s": -0.001, "p": -0.001, "d": -0.013}, "isotropic_a_MHz": {"HSE06": -18.9, "DD-PBE0": -19.3, "r²SCAN": -17.7, "PBEsol": -13.7}, "axial_b_MHz": {"HSE06": 0.38, "DD-PBE0": 0.4, "r²SCAN": 0.28, "PBEsol": -0.02}, "principal_values_in_HSE06_MHz": [-19.6, -19.0, -18.2]}, {"nucleus": "²⁹Si", "count": 1, "place_Å": "4.88 0.03 2.20", "from_the_nearest_atom_with_the_most_spin_Å": 2.95, "neighbours": "4 O at 1.62 to 1.64 Å", "spin_on_each_atom": {"HSE06": -0.002, "DD-PBE0": -0.002, "r²SCAN": -0.002, "PBEsol": 0.0}, "spin_in_its_sphere_in_HSE06": {"s": -0.001, "p": -0.001}, "isotropic_a_MHz": {"HSE06": 6.25, "DD-PBE0": 6.12, "r²SCAN": 7.18, "PBEsol": 6.49}, "axial_b_MHz": {"HSE06": -0.48, "DD-PBE0": -0.49, "r²SCAN": -0.46, "PBEsol": -0.4}, "principal_values_in_HSE06_MHz": [6.98, 6.5, 5.29], "axis_of_b_in_HSE06": "0.50 0.19 0.84"}], "agreement_between_methods": {"about": "Each is against HSE06. The overlap is 1 − Σ|s − s′|/Σ(|s| + |s′|) over all atoms, and is 1 where their spins are the same. The counts and the mean are over the shells above that have a principal value of 5 MHz or more in HSE06, and the mean is of the changes' sizes, in the principal value whose axis lies nearest to that of HSE06's largest. DD-PBE0 has nearly HSE06's share of exact exchange in this host, so their agreement is little test.", "DD-PBE0": {"overlap_of_the_atoms'_spins": 0.99, "shells_with_the_same_sign_of_a": "8 of 8", "same_strongest_shell": true, "mean_change_in_the_largest_principal_value_percent": 2}, "r²SCAN": {"overlap_of_the_atoms'_spins": 0.93, "shells_with_the_same_sign_of_a": "8 of 8", "same_strongest_shell": true, "mean_change_in_the_largest_principal_value_percent": 15}, "PBEsol": {"overlap_of_the_atoms'_spins": 0.83, "shells_with_the_same_sign_of_a": "8 of 8", "same_strongest_shell": true, "mean_change_in_the_largest_principal_value_percent": 18}}, "host_crystal": {"space_group": "I4_1/amd", "primitive_cell_Å": ["3.2906 3.2906 2.9854", "-3.2906 -3.2906 2.9854", "3.2906 -3.2906 -2.9854"], "supercell_matrix": [[3, 1, 1], [-1, 0, 2], [-2, -3, -2]], "nearest_image_Å": 13.7}, "run_times": ["a rough start in PBEsol or PBEsol+U, an HSE06 relaxation, and the couplings in HSE06 and then in the three other methods, in VASP (180 atoms): 27,446 s on 16 vCPUs (Intel Xeon)."]}